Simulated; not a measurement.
{"series": "A molecule breaks one of a surface atom's bonds (the etchant: H₂O; the surface: Si₀.₅Ge₀.₅(100)-(2×1), with one H on each dimer atom; the site: 6; the bond: to *GeH (a dimer bond); the atom's end groups: (OH); the atom's bonds to the solid: 3)", "what_changes": "the proton's relay", "about": "These values are gathered from the members' own records, and the series may have further members that aren't given here. A pair of members is compared in the methods that have both. The methods disagree on it if two put it in opposite orders, each by more than any stated margin, and it's otherwise too close to tell if one is within that margin. Signs are counted likewise. A percentage is null where the mean size is within the margin. Agreement between methods doesn't show that they're right.", "quantities": [{"quantity": "the barrier from the lowest earlier minimum on the surface to the saddle, in eV", "methods_and_checks": ["Plane-wave PAW DFT on slabs in VASP 6.6.1, with no zero-point terms. A learned potential proposed the structures, r²SCAN+rVV10 converged them, and any other method is a single point on those. Where 17 saddles from the same search were set against experiments, mostly for small molecules on silicon and metals, r²SCAN+rVV10's energy from the gas was off by 0.38 eV on average (70% of their mean size), and too low in 16. Against seven measured activation energies of eliminations from silanes, halodisilanes and germanes in the gas, r²SCAN+rVV10 with zero-point terms was off by 0.18 eV on average (8%), and missed our mark on the changes between like reactions (0.28 eV off, or about 100% of their mean size). On those molecules ωB97M-V (7%) and CCSD(T) (5%) met our marks. The highest step of one atom's removal didn't predict the measured activation energies of eight whole etches of Si and SiO₂, and missed our mark. Three of those, all by halogens or their atoms, had a stage for which no path to a stable product was found, and the other five were off by 0.8 eV on average (about 80%). These checks, and any counts of repeated searches, are from calculations in our DFT code, another code. The quickest 26 of 28 steps that were searched afresh in both codes had the same sort of outcome, though in one a search found only a part of the path. Their r²SCAN+rVV10 barriers and other energies differed by a mean 0.018 eV (under 2%), and by at most 0.05 eV but for two reaction energies (0.13 and 0.28 eV), whose searches probably found different products. The other 2 weren't compared. RPBE has no dispersion term, so can put a state that dispersion binds, as it does a large adsorbed molecule, far too high. The methods' agreement is therefore also counted without it. A value “on a cluster” is a hybrid's on the slab, corrected to the named method on a cluster that is cut from it, and so isn't independent of that hybrid's."], "members": [{"member": "H₂O", "note": "Its own record lists a doubt. Its saddle is very loose, or another motion's.", "r²SCAN+rVV10": 0.95, "HSE06-D3(BJ)": 1.01, "rev-vdW-DF2": 0.92, "RPBE": 1.4, "ωB97M-V on a cluster": 0.99}, {"member": "none", "note": "Its own record lists a doubt.", "r²SCAN+rVV10": 1.17, "HSE06-D3(BJ)": 1.23, "rev-vdW-DF2": 1.12, "RPBE": 1.36, "ωB97M-V on a cluster": 1.21}], "agreement": {"margin": 0.03, "all methods but RPBE and ωB97M-V on a cluster": {"on_each_member's_sign": {"agree": 2, "disagree": 0}, "on_each_pair's_order": {"agree": 1, "disagree": 0}}, "all methods": {"on_each_member's_sign": {"agree": 2, "disagree": 0}, "on_each_pair's_order": {"agree": 0, "disagree": 1}}, "HSE06-D3(BJ) against r²SCAN+rVV10": {"on_each_member's_sign": {"agree": 2, "disagree": 0}, "on_each_pair's_order": {"agree": 1, "disagree": 0}, "mean_difference": 0.06, "mean_absolute_difference_as_percent_of_the_mean_size": 5.7, "mean_absolute_difference_in_changes_between_members_as_percent_of_their_mean_size": 0.0}, "rev-vdW-DF2 against r²SCAN+rVV10": {"on_each_member's_sign": {"agree": 2, "disagree": 0}, "on_each_pair's_order": {"agree": 1, "disagree": 0}, "mean_difference": -0.04, "mean_absolute_difference_as_percent_of_the_mean_size": 3.8, "mean_absolute_difference_in_changes_between_members_as_percent_of_their_mean_size": 9.1}, "RPBE against r²SCAN+rVV10": {"on_each_member's_sign": {"agree": 2, "disagree": 0}, "on_each_pair's_order": {"agree": 0, "disagree": 1}, "mean_difference": 0.32, "mean_absolute_difference_as_percent_of_the_mean_size": 30.2, "mean_absolute_difference_in_changes_between_members_as_percent_of_their_mean_size": 118.2}, "ωB97M-V on a cluster against r²SCAN+rVV10": {"on_each_member's_sign": {"agree": 2, "disagree": 0}, "on_each_pair's_order": {"agree": 1, "disagree": 0}, "mean_difference": 0.04, "mean_absolute_difference_as_percent_of_the_mean_size": 3.8, "mean_absolute_difference_in_changes_between_members_as_percent_of_their_mean_size": 0.0}}}, {"quantity": "the largest rise on the whole way from the reactants to the products, any desorption included, in eV", "methods_and_checks": ["Plane-wave PAW DFT on slabs in VASP 6.6.1, with no zero-point terms. A learned potential proposed the structures, r²SCAN+rVV10 converged them, and any other method is a single point on those. Where 17 saddles from the same search were set against experiments, mostly for small molecules on silicon and metals, r²SCAN+rVV10's energy from the gas was off by 0.38 eV on average (70% of their mean size), and too low in 16. Against seven measured activation energies of eliminations from silanes, halodisilanes and germanes in the gas, r²SCAN+rVV10 with zero-point terms was off by 0.18 eV on average (8%), and missed our mark on the changes between like reactions (0.28 eV off, or about 100% of their mean size). On those molecules ωB97M-V (7%) and CCSD(T) (5%) met our marks. The highest step of one atom's removal didn't predict the measured activation energies of eight whole etches of Si and SiO₂, and missed our mark. Three of those, all by halogens or their atoms, had a stage for which no path to a stable product was found, and the other five were off by 0.8 eV on average (about 80%). These checks, and any counts of repeated searches, are from calculations in our DFT code, another code. The quickest 26 of 28 steps that were searched afresh in both codes had the same sort of outcome, though in one a search found only a part of the path. Their r²SCAN+rVV10 barriers and other energies differed by a mean 0.018 eV (under 2%), and by at most 0.05 eV but for two reaction energies (0.13 and 0.28 eV), whose searches probably found different products. The other 2 weren't compared. RPBE has no dispersion term, so can put a state that dispersion binds, as it does a large adsorbed molecule, far too high. The methods' agreement is therefore also counted without it. A value “on a cluster” is a hybrid's on the slab, corrected to the named method on a cluster that is cut from it, and so isn't independent of that hybrid's."], "members": [{"member": "H₂O", "note": "Its own record lists a doubt. Its saddle is very loose, or another motion's.", "r²SCAN+rVV10": 0.95, "HSE06-D3(BJ)": 1.01, "rev-vdW-DF2": 0.92, "RPBE": 1.4, "ωB97M-V on a cluster": 0.99}, {"member": "none", "note": "Its own record lists a doubt.", "r²SCAN+rVV10": 1.17, "HSE06-D3(BJ)": 1.23, "rev-vdW-DF2": 1.12, "RPBE": 1.36, "ωB97M-V on a cluster": 1.21}], "agreement": {"margin": 0.03, "all methods but RPBE and ωB97M-V on a cluster": {"on_each_member's_sign": {"agree": 2, "disagree": 0}, "on_each_pair's_order": {"agree": 1, "disagree": 0}}, "all methods": {"on_each_member's_sign": {"agree": 2, "disagree": 0}, "on_each_pair's_order": {"agree": 0, "disagree": 1}}, "HSE06-D3(BJ) against r²SCAN+rVV10": {"on_each_member's_sign": {"agree": 2, "disagree": 0}, "on_each_pair's_order": {"agree": 1, "disagree": 0}, "mean_difference": 0.06, "mean_absolute_difference_as_percent_of_the_mean_size": 5.7, "mean_absolute_difference_in_changes_between_members_as_percent_of_their_mean_size": 0.0}, "rev-vdW-DF2 against r²SCAN+rVV10": {"on_each_member's_sign": {"agree": 2, "disagree": 0}, "on_each_pair's_order": {"agree": 1, "disagree": 0}, "mean_difference": -0.04, "mean_absolute_difference_as_percent_of_the_mean_size": 3.8, "mean_absolute_difference_in_changes_between_members_as_percent_of_their_mean_size": 9.1}, "RPBE against r²SCAN+rVV10": {"on_each_member's_sign": {"agree": 2, "disagree": 0}, "on_each_pair's_order": {"agree": 0, "disagree": 1}, "mean_difference": 0.32, "mean_absolute_difference_as_percent_of_the_mean_size": 30.2, "mean_absolute_difference_in_changes_between_members_as_percent_of_their_mean_size": 118.2}, "ωB97M-V on a cluster against r²SCAN+rVV10": {"on_each_member's_sign": {"agree": 2, "disagree": 0}, "on_each_pair's_order": {"agree": 1, "disagree": 0}, "mean_difference": 0.04, "mean_absolute_difference_as_percent_of_the_mean_size": 3.8, "mean_absolute_difference_in_changes_between_members_as_percent_of_their_mean_size": 0.0}}}, {"quantity": "the saddle's energy from the gas, in eV", "methods_and_checks": ["Plane-wave PAW DFT on slabs in VASP 6.6.1, with no zero-point terms. A learned potential proposed the structures, r²SCAN+rVV10 converged them, and any other method is a single point on those. Where 17 saddles from the same search were set against experiments, mostly for small molecules on silicon and metals, r²SCAN+rVV10's energy from the gas was off by 0.38 eV on average (70% of their mean size), and too low in 16. Against seven measured activation energies of eliminations from silanes, halodisilanes and germanes in the gas, r²SCAN+rVV10 with zero-point terms was off by 0.18 eV on average (8%), and missed our mark on the changes between like reactions (0.28 eV off, or about 100% of their mean size). On those molecules ωB97M-V (7%) and CCSD(T) (5%) met our marks. The highest step of one atom's removal didn't predict the measured activation energies of eight whole etches of Si and SiO₂, and missed our mark. Three of those, all by halogens or their atoms, had a stage for which no path to a stable product was found, and the other five were off by 0.8 eV on average (about 80%). These checks, and any counts of repeated searches, are from calculations in our DFT code, another code. The quickest 26 of 28 steps that were searched afresh in both codes had the same sort of outcome, though in one a search found only a part of the path. Their r²SCAN+rVV10 barriers and other energies differed by a mean 0.018 eV (under 2%), and by at most 0.05 eV but for two reaction energies (0.13 and 0.28 eV), whose searches probably found different products. The other 2 weren't compared. RPBE has no dispersion term, so can put a state that dispersion binds, as it does a large adsorbed molecule, far too high. The methods' agreement is therefore also counted without it. A value “on a cluster” is a hybrid's on the slab, corrected to the named method on a cluster that is cut from it, and so isn't independent of that hybrid's."], "members": [{"member": "H₂O", "note": "Its own record lists a doubt. Its saddle is very loose, or another motion's.", "r²SCAN+rVV10": 0.03, "HSE06-D3(BJ)": 0.18, "rev-vdW-DF2": 0.08, "RPBE": 1.04, "ωB97M-V on a cluster": 0.18}, {"member": "none", "note": "Its own record lists a doubt.", "r²SCAN+rVV10": 0.66, "HSE06-D3(BJ)": 0.76, "rev-vdW-DF2": 0.66, "RPBE": 1.22, "ωB97M-V on a cluster": 0.76}], "agreement": {"margin": 0.03, "all methods but RPBE and ωB97M-V on a cluster": {"on_each_member's_sign": {"agree": 1, "disagree": 0, "too_close_to_tell": 1}, "on_each_pair's_order": {"agree": 1, "disagree": 0}}, "all methods": {"on_each_member's_sign": {"agree": 1, "disagree": 0, "too_close_to_tell": 1}, "on_each_pair's_order": {"agree": 1, "disagree": 0}}, "HSE06-D3(BJ) against r²SCAN+rVV10": {"on_each_member's_sign": {"agree": 1, "disagree": 0, "too_close_to_tell": 1}, "on_each_pair's_order": {"agree": 1, "disagree": 0}, "mean_difference": 0.125, "mean_absolute_difference_as_percent_of_the_mean_size": 36.2, "mean_absolute_difference_in_changes_between_members_as_percent_of_their_mean_size": 7.9}, "rev-vdW-DF2 against r²SCAN+rVV10": {"on_each_member's_sign": {"agree": 1, "disagree": 0, "too_close_to_tell": 1}, "on_each_pair's_order": {"agree": 1, "disagree": 0}, "mean_difference": 0.025, "mean_absolute_difference_as_percent_of_the_mean_size": 7.2, "mean_absolute_difference_in_changes_between_members_as_percent_of_their_mean_size": 7.9}, "RPBE against r²SCAN+rVV10": {"on_each_member's_sign": {"agree": 1, "disagree": 0, "too_close_to_tell": 1}, "on_each_pair's_order": {"agree": 1, "disagree": 0}, "mean_difference": 0.785, "mean_absolute_difference_as_percent_of_the_mean_size": 227.5, "mean_absolute_difference_in_changes_between_members_as_percent_of_their_mean_size": 71.4}, "ωB97M-V on a cluster against r²SCAN+rVV10": {"on_each_member's_sign": {"agree": 1, "disagree": 0, "too_close_to_tell": 1}, "on_each_pair's_order": {"agree": 1, "disagree": 0}, "mean_difference": 0.125, "mean_absolute_difference_as_percent_of_the_mean_size": 36.2, "mean_absolute_difference_in_changes_between_members_as_percent_of_their_mean_size": 7.9}}}, {"quantity": "the adsorption energy, in eV", "methods_and_checks": ["Plane-wave PAW DFT on slabs in VASP 6.6.1, with no zero-point terms. A learned potential proposed the structures, r²SCAN+rVV10 converged them, and any other method is a single point on those. Where 17 saddles from the same search were set against experiments, mostly for small molecules on silicon and metals, r²SCAN+rVV10's energy from the gas was off by 0.38 eV on average (70% of their mean size), and too low in 16. Against seven measured activation energies of eliminations from silanes, halodisilanes and germanes in the gas, r²SCAN+rVV10 with zero-point terms was off by 0.18 eV on average (8%), and missed our mark on the changes between like reactions (0.28 eV off, or about 100% of their mean size). On those molecules ωB97M-V (7%) and CCSD(T) (5%) met our marks. The highest step of one atom's removal didn't predict the measured activation energies of eight whole etches of Si and SiO₂, and missed our mark. Three of those, all by halogens or their atoms, had a stage for which no path to a stable product was found, and the other five were off by 0.8 eV on average (about 80%). These checks, and any counts of repeated searches, are from calculations in our DFT code, another code. The quickest 26 of 28 steps that were searched afresh in both codes had the same sort of outcome, though in one a search found only a part of the path. Their r²SCAN+rVV10 barriers and other energies differed by a mean 0.018 eV (under 2%), and by at most 0.05 eV but for two reaction energies (0.13 and 0.28 eV), whose searches probably found different products. The other 2 weren't compared. RPBE has no dispersion term, so can put a state that dispersion binds, as it does a large adsorbed molecule, far too high. The methods' agreement is therefore also counted without it. A value “on a cluster” is a hybrid's on the slab, corrected to the named method on a cluster that is cut from it, and so isn't independent of that hybrid's."], "members": [{"member": "H₂O", "note": "Its own record lists a doubt.", "r²SCAN+rVV10": -0.92, "HSE06-D3(BJ)": -0.83, "rev-vdW-DF2": -0.84, "RPBE": -0.36, "ωB97M-V on a cluster": -0.81}, {"member": "none", "note": "Its own record lists a doubt.", "r²SCAN+rVV10": -0.51, "HSE06-D3(BJ)": -0.48, "rev-vdW-DF2": -0.47, "RPBE": -0.14, "ωB97M-V on a cluster": -0.46}], "agreement": {"margin": 0.03, "all methods but RPBE and ωB97M-V on a cluster": {"on_each_member's_sign": {"agree": 2, "disagree": 0}, "on_each_pair's_order": {"agree": 1, "disagree": 0}}, "all methods": {"on_each_member's_sign": {"agree": 2, "disagree": 0}, "on_each_pair's_order": {"agree": 1, "disagree": 0}}, "HSE06-D3(BJ) against r²SCAN+rVV10": {"on_each_member's_sign": {"agree": 2, "disagree": 0}, "on_each_pair's_order": {"agree": 1, "disagree": 0}, "mean_difference": 0.06, "mean_absolute_difference_as_percent_of_the_mean_size": 8.4, "mean_absolute_difference_in_changes_between_members_as_percent_of_their_mean_size": 14.6}, "rev-vdW-DF2 against r²SCAN+rVV10": {"on_each_member's_sign": {"agree": 2, "disagree": 0}, "on_each_pair's_order": {"agree": 1, "disagree": 0}, "mean_difference": 0.06, "mean_absolute_difference_as_percent_of_the_mean_size": 8.4, "mean_absolute_difference_in_changes_between_members_as_percent_of_their_mean_size": 9.8}, "RPBE against r²SCAN+rVV10": {"on_each_member's_sign": {"agree": 2, "disagree": 0}, "on_each_pair's_order": {"agree": 1, "disagree": 0}, "mean_difference": 0.465, "mean_absolute_difference_as_percent_of_the_mean_size": 65.0, "mean_absolute_difference_in_changes_between_members_as_percent_of_their_mean_size": 46.3}, "ωB97M-V on a cluster against r²SCAN+rVV10": {"on_each_member's_sign": {"agree": 2, "disagree": 0}, "on_each_pair's_order": {"agree": 1, "disagree": 0}, "mean_difference": 0.08, "mean_absolute_difference_as_percent_of_the_mean_size": 11.2, "mean_absolute_difference_in_changes_between_members_as_percent_of_their_mean_size": 14.6}}}, {"quantity": "the reaction energy, in eV", "methods_and_checks": ["Plane-wave PAW DFT on slabs in VASP 6.6.1, with no zero-point terms. A learned potential proposed the structures, r²SCAN+rVV10 converged them, and any other method is a single point on those. Where 17 saddles from the same search were set against experiments, mostly for small molecules on silicon and metals, r²SCAN+rVV10's energy from the gas was off by 0.38 eV on average (70% of their mean size), and too low in 16. Against seven measured activation energies of eliminations from silanes, halodisilanes and germanes in the gas, r²SCAN+rVV10 with zero-point terms was off by 0.18 eV on average (8%), and missed our mark on the changes between like reactions (0.28 eV off, or about 100% of their mean size). On those molecules ωB97M-V (7%) and CCSD(T) (5%) met our marks. The highest step of one atom's removal didn't predict the measured activation energies of eight whole etches of Si and SiO₂, and missed our mark. Three of those, all by halogens or their atoms, had a stage for which no path to a stable product was found, and the other five were off by 0.8 eV on average (about 80%). These checks, and any counts of repeated searches, are from calculations in our DFT code, another code. The quickest 26 of 28 steps that were searched afresh in both codes had the same sort of outcome, though in one a search found only a part of the path. Their r²SCAN+rVV10 barriers and other energies differed by a mean 0.018 eV (under 2%), and by at most 0.05 eV but for two reaction energies (0.13 and 0.28 eV), whose searches probably found different products. The other 2 weren't compared. RPBE has no dispersion term, so can put a state that dispersion binds, as it does a large adsorbed molecule, far too high. The methods' agreement is therefore also counted without it. A value “on a cluster” is a hybrid's on the slab, corrected to the named method on a cluster that is cut from it, and so isn't independent of that hybrid's. A relay comes back unchanged, so it can't change this energy. Any differences here only show which forms of the surface and the product each case's search found."], "members": [{"member": "H₂O", "note": "Its own record lists a doubt.", "r²SCAN+rVV10": -1.03, "HSE06-D3(BJ)": -0.89, "rev-vdW-DF2": -0.89, "RPBE": -0.34, "ωB97M-V on a cluster": -1.06}, {"member": "none", "note": "Its own record lists a doubt.", "r²SCAN+rVV10": -1.03, "HSE06-D3(BJ)": -0.89, "rev-vdW-DF2": -0.89, "RPBE": -0.35, "ωB97M-V on a cluster": -1.06}], "agreement": {"margin": 0.03, "all methods but RPBE and ωB97M-V on a cluster": {"on_each_member's_sign": {"agree": 2, "disagree": 0}, "on_each_pair's_order": {"agree": 0, "disagree": 0, "too_close_to_tell": 1}}, "all methods": {"on_each_member's_sign": {"agree": 2, "disagree": 0}, "on_each_pair's_order": {"agree": 0, "disagree": 0, "too_close_to_tell": 1}}, "HSE06-D3(BJ) against r²SCAN+rVV10": {"on_each_member's_sign": {"agree": 2, "disagree": 0}, "on_each_pair's_order": {"agree": 0, "disagree": 0, "too_close_to_tell": 1}, "mean_difference": 0.14, "mean_absolute_difference_as_percent_of_the_mean_size": 13.6, "mean_absolute_difference_in_changes_between_members_as_percent_of_their_mean_size": null}, "rev-vdW-DF2 against r²SCAN+rVV10": {"on_each_member's_sign": {"agree": 2, "disagree": 0}, "on_each_pair's_order": {"agree": 0, "disagree": 0, "too_close_to_tell": 1}, "mean_difference": 0.14, "mean_absolute_difference_as_percent_of_the_mean_size": 13.6, "mean_absolute_difference_in_changes_between_members_as_percent_of_their_mean_size": null}, "RPBE against r²SCAN+rVV10": {"on_each_member's_sign": {"agree": 2, "disagree": 0}, "on_each_pair's_order": {"agree": 0, "disagree": 0, "too_close_to_tell": 1}, "mean_difference": 0.685, "mean_absolute_difference_as_percent_of_the_mean_size": 66.5, "mean_absolute_difference_in_changes_between_members_as_percent_of_their_mean_size": null}, "ωB97M-V on a cluster against r²SCAN+rVV10": {"on_each_member's_sign": {"agree": 2, "disagree": 0}, "on_each_pair's_order": {"agree": 0, "disagree": 0, "too_close_to_tell": 1}, "mean_difference": -0.03, "mean_absolute_difference_as_percent_of_the_mean_size": 2.9, "mean_absolute_difference_in_changes_between_members_as_percent_of_their_mean_size": null}}}]}